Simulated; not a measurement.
{"what": "Modifying a surface, as before an etch: added H, on a rearranged form of bare β-Ga₂O₃(010)", "coverage": "14 H atoms in the cell, which is 10.2 per nm², or 7 for each (1×1) cell of the unreconstructed face", "series": "The coverage changes, through 4, 10, 14, 20 and 28 in the cell.", "method": "Plane-wave PAW DFT in our DFT code, with a smooth cutoff centred on 570 eV, a Γ-centred 2×2 mesh, a dipole correction, and Gaussian smearing of 0.02 eV, extrapolated to zero. Slabs and gases were relaxed in r²SCAN+rVV10. RPBE, rev-vdW-DF2 and HSE06 are single points on the r²SCAN+rVV10 structures and lattice, and of those only rev-vdW-DF2 has dispersion. The cell keeps the untreated lattice, so a modified layer can be strained. Energies have no zero-point, thermal or spin–orbit terms, and none is a barrier. Each slab's energy had a search for lower electronic states, spin-polarised ones included (a lighter one in HSE06). Each gas is the lowest of a few shapes, in each functional's own lowest spin, which needn't be the measured ground state.", "starting_surface": "Ga₄₈O₇₂, over 137.4 Å². The slab was cut from the bulk crystal, with 6 planes, of which the lowest 2 are held. Its back is bare and relaxed. All that, and any count in its name, describes the surface as it was first made. A further search with nothing added, on learned potentials and then in DFT, found a rearranged form, which is the start here. Its energy against the first, in eV a cell, is -1.19 in r²SCAN+rVV10, -2.11 in RPBE and -1.30 in rev-vdW-DF2. Back bonds broken: 10 Ga–O. New ones: 14 Ga–O. Atoms other than H, N, O, S and halogens that lie over 1.2 Å from the first places that they best match: 4 Ga (up to 4.7 Å). Its top, from which heights count, lies 1.4 Å above the first form's. A real surface needn't have this form.", "search": "Basin hopping with short anneals, on the learned potentials PET-MAD-XS and PET-MAD-S (1.6), which have no spin, tried 13,879 structures, with the added atoms on the surface, in its bonds and beneath it. From the lowest, 200 more were tried on another learned potential. The lowest from a search that began on the surface as it was first made was a start and a candidate too. The lowest structures at a neighbouring coverage (after a further search) were also tried here, first on a learned potential. The surface's own atoms could move, but none was added or lost. A structure didn't count if a molecule had come off (but for a hydride that hydrogen bonds hold), if two like added atoms had bonded, if one lay among the held atoms, or if it stood over 6 Å above the starting top. DFT calculated 21 of them and relaxed 4, with PET-MAD-S choosing the optimiser's steps. The lowest in this cell needn't be the real surface's form, nor one that it can reach.", "known_errors": "This surface's values haven't been checked against measurements. On elemental metals, r²SCAN+rVV10 overbound 14 measured adatoms by a mean 12% of their bonds (0.41 eV), and RPBE erred by 5%. Against nine measured enthalpies of reactions among main-group gases, the bare electronic energies were off by a mean 2% (0.16 eV) in r²SCAN+rVV10, 8% in RPBE, 5% in rev-vdW-DF2 and 2% in HSE06. Against four of tungsten's fluorides, which also lack spin–orbit coupling, r²SCAN+rVV10 overbound by a mean 7% (0.9 eV). Removal energies haven't been checked against measurements, and aren't etch rates. They can jump by several eV between coverages, with how well the hole heals. Of about 1,600 whose remaining atoms another calculation also reached, a fifth were over 10% lower with the rest in its lowest known form. RPBE's removal energies can be far below the others'. In one test each on Si, TiN and HfO₂, relaxing the slabs in RPBE at its own volume raised them by 1, 5 and 19% (up to 0.65 eV), which closed under a fifth of that difference. A second search, twice as hard and from another seed, ended over 0.05 eV a cell above or below the first in 3 of 78 plain overlayers, and in 33 of 76 rebuilt layers. Those 33 differed by a median 3% of the mean reaction energy (0.04 eV), and four by over 10%. On the same structures and one k-point, VASP differed from our DFT code by a mean 0.7% in both 173 reaction energies (0.01 eV) and 100 removal energies (0.03 eV). Lower structures can still have been missed. A rebuilt layer's shift of levels depends on the structure that its search ended in, which all the methods share. In 76 such layers a second search moved it by a mean 22% (0.24 eV) in r²SCAN+rVV10, and by up to 2 eV, with a change of sign. It moved 78 plain overlayers' shifts by a mean 4%, and seven of those by 0.05 to 0.5 eV.", "lowest_structure_in_r²SCAN+rVV10": "Back bonds broken in the cell: 14. Added atoms that lie beneath a neighbour, other than H on N, O or a halogen: 0. Atoms other than H, N, O, S and halogens that lie over 1.2 Å from the starting places that they best match: 4 Ga (up to 5.1 Å). New bonds among the surface's own atoms: 10 Ga–O. These changes count from the rearranged start. Of the back bonds of the surface as it was first made it breaks fewer (none), so some may only undo that rearrangement.", "reaction_energies_eV (negative is downhill)": [{"reaction": "1/2 H₂(g) → H(surface)", "mean_from_the_starting_surface": {"r²SCAN+rVV10": -0.59, "RPBE": -0.3, "rev-vdW-DF2": -0.49, "HSE06": -0.53}, "methods_on_its_sign": "they agree", "mean_from_10_to_14_in_the_cell": {"r²SCAN+rVV10": -0.42, "RPBE": -0.18, "rev-vdW-DF2": -0.34, "HSE06": -0.39}}, {"reaction": "H(g) → H(surface)", "mean_from_the_starting_surface": {"r²SCAN+rVV10": -2.92, "RPBE": -2.58, "rev-vdW-DF2": -2.92, "HSE06": -2.79}, "methods_on_its_sign": "they agree"}], "taking_off_an_atom": {"about": "The energy to take one atom of the surface into the gas, alone or with ligands from within 5 Å. PET-MAD-S ranked up to 12 unlike atoms that have enough within that reach, mostly with only their own and the nearest others, and DFT relaxed what the easiest of those left behind. That had no further search, so each value is an upper bound on its reaction's energy in this cell. A lone atom was taken from a modified site. Bonds and moves are net changes, since a like atom can drop into the hole. Only these products were tried.", "from_this_surface": [{"leaves_as": "H₂O(g)", "its_unpaired_electrons_in_r²SCAN+rVV10": 0, "energy_eV": {"r²SCAN+rVV10": 2.01, "RPBE": 0.93, "rev-vdW-DF2": 1.62, "HSE06": 1.63}, "methods_on_the_sign": "they agree", "bonds_cut": {"Ga–O": 2, "O–H": 1}, "net_bonds_gained_by_the_rest": {"Ga–O": 1}, "its_ligands": "It had 1 of its 2 ligands, and took 1 from other atoms.", "atoms_tried": 12, "largest_move_of_the_rest_Å": 1.24}]}, "the_modified_layer": {"about": "All in r²SCAN+rVV10, as means over each group. For the surface's own atoms, two numbers are the values before and after the modification. Bonds are judged by distance. A back bond joins two of the starting surface's atoms, other than H and terminal groups, and counts as broken once it's 25% longer or another atom has gone into it. ICOHP (more negative for a stronger covalent bond, and not a bond energy) and the bond order ICOBI come from our DFT code's own, still provisional projection, and compare only between bonds of the same elements. Bader's charges are left out where their basins are in doubt. Löwdin's depend on the projection, and show only trends.", "added_atoms": [{"atoms": "7 H, bonded to 1 Ga", "height_over_those_Å": 1.38, "Bader_charge_e": -0.37, "Löwdin_charge_e": -0.12, "H–Ga": {"length_Å": 1.543, "ICOHP_eV": -6.22, "ICOBI": 0.85}}, {"atoms": "7 H, bonded to 1 O", "height_over_those_Å": 0.65, "Bader_charge_e": 0.6, "Löwdin_charge_e": 0.41, "H–O": {"length_Å": 0.972, "ICOHP_eV": -9.24, "ICOBI": 0.78}}], "lowest_and_highest_added_atom_over_the_starting_top_Å": [-1.15, 0.01], "mean_distance_to_the_nearest_like_added_atom_Å": {"H": 2.48}, "the_surface's_atoms": [{"atoms": "7 Ga, bonded to 1 H of the added atoms", "rise_Å": -0.18, "Bader_charge_e": [1.92, 1.71], "change_of_Löwdin_charge_e": -0.28, "back_bonds_an_atom": {"before": 4.4, "kept": 2.6, "broken": 1.9, "new": {"O": 0.9}}, "kept_back_bonds": {"to": "O", "length_Å": [1.968, 1.952], "ICOHP_eV": [-4.67, -4.68], "ICOBI": [0.51, 0.501]}}, {"atoms": "7 O, bonded to 1 H of the added atoms", "rise_Å": -0.83, "Bader_charge_e": [-1.26, -1.28], "change_of_Löwdin_charge_e": 0.07, "back_bonds_an_atom": {"before": 2.4, "kept": 1.1, "broken": 1.3, "new": {"Ga": 0.9}}, "kept_back_bonds": {"to": "Ga", "length_Å": [1.881, 1.967], "ICOHP_eV": [-5.88, -4.78], "ICOBI": [0.634, 0.498]}}], "broken_back_bonds_in_the_cell": 14}, "levels_eV": {"about": "The edges are the highest filled and lowest empty levels on the mesh, from the vacuum over the top face. The whole slab's are often states of its untreated back, so the upper half's take only levels with a third or more of their weight above about the starting slab's middle, and can jump by 1 eV or more as a level crosses that share. They are a thin slab's, which may be surface states, and aren't the bulk's ionisation energy or electron affinity.", "edges": {"r²SCAN+rVV10": {"before": {"whole_slab": [-7.34, -5.38], "upper_half": [-7.34, -4.66]}, "after": {"whole_slab": [-5.92, -3.72], "upper_half": [-6.84, -2.56]}}, "HSE06": {"before": {"whole_slab": [-8.12, -5.04], "upper_half": [-8.12, -4.31]}, "after": {"whole_slab": [-6.71, -3.34], "upper_half": [-7.47, -2.17]}}}, "rise_of_the_vacuum_level_over_the_held_atoms'_potential": {"r²SCAN+rVV10": -1.56, "RPBE": -1.47, "rev-vdW-DF2": -1.56, "HSE06": -1.6}}, "other_structures": {"others_that_r²SCAN+rVV10_relaxed_to_within_0.01_to_0.2_eV_a_cell": 0, "some_with_other_sites_or_bonds (which needn't be the next lowest)": [{"r²SCAN+rVV10_energy_above_this_one_eV_a_cell": 2.89, "added_atoms": "8 H bonded to 1 O; 6 H bonded to 1 Ga. Broken bonds of the surface's own: 10. New ones: 4."}, {"r²SCAN+rVV10_energy_above_this_one_eV_a_cell": 5.65, "added_atoms": "8 H bonded to 1 O; 6 H bonded to 1 Ga. Broken bonds of the surface's own: 0."}]}, "structure": {"about": "Relaxed in r²SCAN+rVV10, in Cartesian Å, and without its 80 deepest atoms.", "cell": [[11.595, 0.0, 0.0], [-2.913, 11.854, 0.0], [0.0, 0.0, 27.0]], "added": ["H -0.48 7.85 11.17", "H 10.08 0.27 11.15", "H 4.38 0.17 11.13", "H -1.45 11.73 11.12", "H 4.35 11.72 11.12", "H 3.51 4.02 11.10", "H 4.98 7.84 11.04", "H 8.15 9.90 10.48", "H 2.35 9.86 10.44", "H 0.58 2.01 10.44", "H 6.35 2.02 10.44", "H 3.44 6.28 10.40", "H 0.98 5.78 10.11", "H 6.90 5.81 10.00"], "others": ["Ga 10.05 1.06 9.83", "Ga 4.45 10.90 9.82", "Ga -1.35 10.93 9.82", "Ga 4.26 0.94 9.80", "O 8.55 5.76 9.80", "O 2.79 6.00 9.73", "O 5.94 5.87 9.72", "O 0.09 5.83 9.72", "O 8.59 2.24 9.68", "O 8.66 9.85 9.67", "Ga -0.22 7.92 9.65", "O 0.04 2.11 9.65", "O 2.87 9.82 9.63", "O 5.83 2.05 9.62", "Ga 5.59 7.93 9.61", "Ga 3.13 3.88 9.61", "O 5.92 9.83 9.56", "O 2.79 2.00 9.54", "O 0.10 9.84 9.53", "Ga 8.79 4.04 9.33", "Ga 8.63 6.90 8.33", "O 7.09 7.96 8.26", "O 10.10 0.10 8.23", "Ga 7.29 10.00 8.23", "O 1.24 7.98 8.21", "O 4.38 11.84 8.21", "O 1.66 3.89 8.21", "Ga 1.46 9.99 8.20", "Ga 2.83 7.05 8.19", "O -1.46 11.82 8.19", "Ga 1.42 1.87 8.18", "Ga 0.07 4.83 8.18", "Ga 5.82 4.88 8.18", "O 4.35 0.05 8.18", "Ga 7.17 1.88 8.18", "O -1.37 7.77 8.17", "O 4.24 4.01 8.10", "O 4.46 7.83 8.10", "O 7.35 3.85 8.05", "O 10.07 3.97 8.00"]}, "run_times": ["r²SCAN+rVV10 relaxation of the starting surface in our DFT code, with other functionals' single points, 2 runs (120 atoms): 892 to 924 s each on 16 vCPUs (AMD EPYC, Intel Xeon 6975P-C).", "r²SCAN+rVV10 relaxations of a gas in our DFT code, with other functionals' single points, 3 runs (1 to 3 atoms): 29 to 800 s each on 8 vCPUs (AMD EPYC).", "relaxations with the treatment undone, on the learned potential PET-MAD-S (1.6): 29 s on 16 vCPUs (AMD EPYC).", "HSE06 single points in our DFT code, from r²SCAN+rVV10's states, 2 runs (120 to 134 atoms): 2,570 to 3,626 s each on 32 vCPUs (AMD EPYC 9755, Intel Xeon).", "basin hopping on the learned potentials PET-MAD-XS and PET-MAD-S (1.6), 4 runs (134 atoms): 3,193 to 4,887 s each on 16 vCPUs (AMD EPYC, Intel Xeon).", "random changes to structures, with no calculation: 8 s on 4 vCPUs (AMD EPYC).", "relaxations with a learned potential, and not DFT, 3 runs (134 atoms): 2 to 34 s each on one shared H100.", "r²SCAN+rVV10 relaxations of a coverage's candidates in our DFT code, with other functionals' single points (134 atoms): 3,722 s on 16 vCPUs (Intel Xeon).", "r²SCAN+rVV10 relaxations of the surfaces that products leave behind, in our DFT code, with other functionals' single points (131 atoms): 937 s on 16 vCPUs (AMD EPYC)."]}